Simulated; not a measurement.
{"formula": "CaMnSe2", "space_group": "P-3m1", "property": "magnetic ordering temperature, exchange couplings and magnons", "method": {"name": "r²SCAN fit to collinear orders' energies, with a classical Monte Carlo", "program": "The DFT code and UppASD 6.0.2", "known_error": "On insulators in our tests, it came within a quarter of the measured ordering temperature for 8 of 17, and was mostly too high."}, "notes": ["These values belong to the calculated collinear order, which may well not be the real one, and another order would have others.", "The couplings are from the energies of collinear orders, with the relaxed crystal held. 16 runs were made, in cells of up to 16 atoms. The k-meshes have 24 to 72 points.", "The Curie–Weiss temperature is much rougher than an ordering temperature, and can have the wrong sign where couplings compete.", "With the same couplings, quantum spins S would have mean-field and Curie–Weiss temperatures (S + 1)/S times as large as these classical ones.", "For Cr, Mn, Fe and Ni, r²SCAN's couplings are about 1.2 to 2.2 times too strong (judging by Alaei et al., arXiv:2504.15764). Classical spins order too low, which partly hides that in the temperature.", "The remaining notes are on the crystal's structure and ground state.", "r²SCAN can choose the wrong magnetic order, or give one to a crystal that really has none."], "caution": "Some of these results are doubtful; see the notes after them.", "structure": {"cell": {"a": 3.976, "c": 6.758}, "sites": [["Ca", "1a", 0, 0, 0], ["Mn", "1b", 0, 0, 0.5], ["Se", "2d", "1/3", "2/3", 0.2729]], "relaxed_in": "r²SCAN", "starting_structure": "a calculated one from the Alexandria database"}, "values": {"neel_temperature_K": null}, "ground_state": {"method": "r²SCAN", "program": "dft", "energy_above_hull_meV_per_atom": 86, "magnetic_order": "antiferromagnetic"}, "notes_on_the_results": {"notes": ["The fit is too poor for any of the figures below to be given as a value. Such a misfit comes from couplings of more than two spins, from orbitals that are filled differently in different orders, or from longer couplings than could be fitted.", "They are fitted to E = −Σ J e·e over pairs of unit vectors, so a positive J favours parallel spins. There are 5 couplings, out to 8.0 Å, which take in those of longer bonds. Of the couplings, 2 are too small to tell from none, and taken as none. The fit misses the energies by 0.66 meV per spin, where those energies span 8.9 meV per spin. The spins are Mn 5.0 μB, by the orders' net moments.", "The chief couplings in meV, each with the first atom's number of such neighbours and how their spins lie: Mn–Mn −0.65 (6 at 3.98 Å, 67% opposed), −0.44 (12 at 7.84 Å, 33% opposed), −0.73 (6 at 7.95 Å, 67% opposed).", "All of one atom's couplings add up to: Mn +1.01 meV. In such a sum each counts as positive where it favours this order. In the model, parallel spins lie 7.3 meV per spin above this order, with the structure held.", "Cooled in UppASD, the model ends in a spiral or canted state, 2.9 meV per spin below this order. That gain is 85.1% of the cooled state's energy. In that state the Mn–Mn pairs at 7.84 Å that are parallel in this order have a mean cosine of −0.50, and the Mn–Mn pairs at 7.95 Å that are parallel in this order have a mean cosine of −0.50.", "In a classical Monte Carlo (UppASD) the cooled state orders at 20 K, against 26 K in mean field. That state isn't the collinear order that was calculated. The Curie–Weiss temperature is −52 K for these classical spins.", "The remaining notes are on the crystal's structure and ground state.", "Another structure of this formula, one from the Materials Project in space group R-3m, lies 27 meV per atom below the crystal.", "A non-collinear magnetic order, of which none was calculated, is likely to be lower.", "Without a U, the gap in r²SCAN of a compound with moments on an open d shell can be several times too narrow."]}, "run_times": {"this_property": ["r²SCAN single point, 16 runs (spin-polarised): from 8 s (8 atoms, 72 k-points) to 39 s (16 atoms, 36 k-points) on 4 vCPUs (Intel Xeon), summing to 5.8 min.", "UppASD, classical Heisenberg Monte Carlo temperature scan with the model's ground state (4 spins and 48 couplings per cell, supercells of some thousands of spins): 50 s on 16 vCPUs (AMD EPYC).", "Together these used 36 vCPU-minutes."]}}